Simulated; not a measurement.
{"material": "amorphous SiO₂/largely crystalline HfO₂ with an oxide layer of 50% Yb and 50% Zr, at 3.6×10¹⁴ cations/cm²", "family": "thinner and thicker dipole layers between amorphous silica and largely crystalline hafnia", "design": {"dopant": "Zr", "codopant": "Yb", "share": 50, "cations": 4}, "added_cations_1e14_per_cm2": {"Yb": 1.81, "Zr": 1.81}, "method": "Learned potentials made this structure. NEP89 quenched the two films, and PET-MAD relaxed them, and then, with every mass set to 25 u, melted the middle of the stack at 5000 K, held it at 3200 K for 4.5 ps, cooled it to 1400 K in 9 ps and then to 100 K, and relaxed it. r²SCAN in VASP at 420 eV (PAW, Γ point, dipole correction) then relaxed it for up to 12 steps, towards 0.12 eV/Å. Atoms tagged 0 stayed where the potentials put them, and those tagged 2 moved as one body. A threshold shift is the vacuum step of a blank, which is the same stack with a layer of HfO₂, less this stack's. The learned potential is poor for open 4f shells, so it melted Lu in place of Yb, and only the DFT relaxation tells the two apart. There Yb is trivalent, with its 4f electrons held in the core, so their levels are left out of the gap. Our DFT code has no PAW file of Eu, Gd or Yb with 4f in the core, so VASP calculated these cells. The undoped ones are our DFT code's. The blank's layer has as many cations as this one. What HSE06 adds to the blank is taken from a blank with eight. No cell was tested for whether bonds still join the silica to the hafnia.", "check_against_measurements": "At this dose the method failed its check. With La, Al and Y, mean shifts from the blank were 0.165 V off, where predicting no shift gives 0.166, though the three came out in the measured order. From the stack with no layer, which wasn't the check's zero, they were 0.05 V off. The measured values were interpolated or scaled from other doses, and the other elements and quantities are unchecked at this one. No measured shift was compared for Yb. No measured shift was compared for Zr.", "limits": "There is no silicon channel, gate metal or fixed charge, and the layer was put at the interface by hand. The potentials have no explicit long-range electrostatics. PET-MAD's energies favour large dipoles more than r²SCAN's do, so it probably exaggerates differences between layers. The slab's free faces can set its gap. The melt's height is fixed by an assumed volume for each oxide, which the added thickness mostly repeats.", "note": "This is one small glass. Its step scatters from glass to glass by 0.6 to 1.2 V, depending on the layer, so only the mean of many is a prediction. A state's shares are of its weight inside VASP's PAW spheres, and another division would give other shares.", "zero_of_the_shifts": "The blank only adds HfO₂ to HfO₂, which should shift nothing, yet its vacuum step lies 0.21 ± 0.05 V from that of the stack with no layer, for an unknown cause. So the zero of these shifts is unsure by about that much, and those from the blank were mostly more negative than the measured ones. This layer's mean shift is negative from the blank and positive from the stack with no layer, so the calculation doesn't show which way it moves a threshold.", "threshold_shift_of_all_cells_V": {"mean": -0.121, "standard_error": 0.069, "cells": 128, "mean_from_the_stack_with_no_layer": 0.092}, "r2SCAN": {"vacuum_step_hafnia_less_silica_eV": -1.977, "slab_gap_eV": 4.213, "highest_filled_state_shares": {"O": 0.93, "Si": 0.01, "Hf": 0.01, "Yb": 0.06, "Zr": 0.0}, "lowest_empty_state_shares": {"O": 0.14, "Si": 0.0, "Hf": 0.84, "Yb": 0.0, "Zr": 0.02}, "threshold_shift_V": 0.339, "largest_force_left_eV_per_angstrom": 0.389, "dopants": {"Yb": {"effective_coordination_number": 4.53, "oxygen_bond_angstrom": 2.132, "share_of_its_oxygens_on_Si": 0.2, "share_of_its_oxygens_on_Hf": 0.8}, "Zr": {"effective_coordination_number": 4.82, "oxygen_bond_angstrom": 2.067, "share_of_its_oxygens_on_Si": 0.1, "share_of_its_oxygens_on_Hf": 0.9}}, "Si_O_Si_bridges": 44, "oxygens_on_one_Si": 8, "O_O_bonds": 0}, "HSE06_on_that_structure": {"slab_gap_eV": 5.443}, "structure_from_the_learned_potentials": {"cell_angstrom": [10.5, 10.5, 28.0], "elements": "O O Si O Si O Si O O O O Si O Si O O Si O O O O O O Si O O O O Si O O O Si Si Si O O Si O O Si O Si O O Si Si O O Si O Si Si O Si Si O O O O O O O O O O O Si O O Si Si O O Hf Hf O O O Hf Hf O O O O Hf Hf O Hf O Hf Hf O O O O O O O Hf Hf O O O O O O O O O Hf Hf O O O Hf Hf O O Hf O Hf O O O O Hf O Hf Hf O Hf Hf O O O O O Hf O Hf O O O O Yb O Yb O Zr O O Zr O O", "tags": "00001100111011010101000000110000100001011011001110101111010001100100101011122122111212212221211121221111211112211212122221222111222112221212122111111111111", "positions_angstrom": [[2.664, 7.051, 7.685], [5.564, 3.476, 8.156], [6.219, 0.589, 7.186], [2.446, 10.055, 9.096], [4.125, 4.28, 12.07], [6.559, 0.329, 10.789], [6.163, 3.412, 6.655], [1.375, 8.033, 5.652], [8.362, 10.455, 15.193], [6.782, 6.406, 10.208], [0.242, 0.324, 12.608], [8.824, 4.387, 7.474], [4.843, 5.762, 11.958], [1.04, 10.386, 13.968], [7.292, 1.156, 8.298], [0.824, 5.214, 10.226], [5.41, 6.345, 6.162], [4.208, 7.187, 9.964], [6.736, 7.254, 5.853], [0.154, 9.465, 10.522], [0.376, 8.959, 7.903], [8.032, 5.595, 8.153], [9.531, 3.603, 8.714], [0.558, 3.048, 8.736], [3.46, 4.846, 8.734], [6.916, 9.828, 6.452], [5.824, 10.107, 13.343], [4.489, 3.485, 10.671], [0.179, 8.973, 6.305], [4.008, 6.889, 5.468], [3.392, 2.081, 8.756], [5.607, 4.732, 5.838], [1.07, 3.988, 11.242], [7.649, 8.38, 6.644], [3.836, 6.4, 8.612], [9.908, 4.815, 6.333], [5.872, 1.86, 6.189], [9.681, 10.308, 11.48], [5.21, 6.528, 7.761], [1.503, 7.601, 9.833], [8.545, 3.23, 11.991], [7.77, 8.082, 8.254], [5.452, 6.908, 10.977], [9.368, 6.958, 10.035], [9.162, 8.438, 6.006], [3.307, 0.58, 8.134], [7.996, 6.79, 9.214], [10.154, 3.645, 11.947], [7.928, 4.454, 12.863], [0.934, 4.253, 6.228], [2.427, 4.274, 12.141], [4.21, 3.451, 9.02], [7.583, 1.324, 9.946], [7.671, 2.839, 10.62], [1.156, 9.083, 9.306], [6.643, 9.739, 12.001], [0.987, 2.714, 5.606], [0.484, 6.848, 12.186], [1.383, 4.032, 7.757], [1.86, 5.415, 5.594], [4.829, 0.07, 7.882], [1.246, 2.775, 10.171], [8.357, 9.514, 12.277], [2.594, 0.757, 6.679], [7.766, 3.491, 6.674], [8.51, 1.863, 12.866], [0.278, 0.039, 5.798], [2.464, 6.873, 6.065], [5.959, 8.306, 11.627], [0.528, 1.597, 7.988], [0.38, 6.72, 10.616], [1.073, 1.298, 6.458], [4.63, 3.746, 13.535], [4.741, 7.122, 18.724], [0.579, 7.137, 17.228], [2.244, 8.798, 22.111], [0.773, 8.802, 20.718], [2.662, 10.362, 14.061], [8.744, 8.81, 20.51], [2.245, 1.797, 22.111], [8.415, 8.875, 18.468], [9.927, 10.4, 18.852], [9.65, 5.38, 16.928], [1.098, 0.05, 22.532], [2.181, 6.865, 18.446], [2.244, 5.295, 22.109], [10.161, 3.548, 20.996], [1.656, 9.038, 17.276], [7.498, 5.3, 22.095], [3.542, 7.047, 22.481], [4.907, 7.049, 21.005], [8.542, 4.971, 14.691], [3.541, 0.048, 22.486], [4.486, 2.342, 16.461], [4.408, 8.596, 16.467], [0.441, 8.913, 14.363], [8.744, 1.799, 20.513], [1.681, 1.407, 17.602], [0.776, 5.297, 20.712], [4.905, 0.049, 21.008], [3.511, 5.269, 18.374], [0.456, 0.907, 15.103], [4.155, 0.064, 18.714], [7.356, 7.076, 18.034], [3.49, 8.803, 20.525], [7.349, 0.041, 18.365], [3.542, 7.739, 13.8], [4.607, 3.589, 18.962], [2.27, 3.848, 17.878], [6.02, 8.8, 20.712], [4.908, 3.548, 21.005], [5.41, 3.73, 15.395], [9.444, 1.761, 16.967], [6.022, 1.797, 20.719], [7.223, 2.899, 15.232], [10.163, 7.049, 20.994], [0.368, 0.101, 17.043], [8.795, 7.052, 22.463], [6.352, 0.047, 22.53], [7.497, 8.8, 22.097], [8.748, 5.301, 20.51], [4.322, 9.296, 14.465], [1.097, 3.549, 22.532], [8.793, 0.052, 22.474], [3.494, 1.796, 20.525], [6.762, 8.09, 15.232], [8.831, 1.798, 14.808], [9.822, 3.564, 18.894], [7.499, 1.798, 22.101], [10.159, 0.052, 20.998], [3.542, 3.544, 22.481], [3.544, 2.009, 18.173], [8.213, 1.877, 18.516], [6.022, 5.3, 20.711], [6.353, 3.552, 22.526], [1.1, 7.046, 22.527], [9.341, 6.728, 14.459], [8.792, 3.55, 22.466], [3.425, 8.705, 18.294], [3.494, 5.295, 20.525], [8.436, 5.238, 18.468], [0.776, 1.8, 20.716], [6.354, 7.051, 22.525], [7.304, 3.61, 18.239], [6.819, 5.391, 15.684], [0.394, 3.503, 16.979], [9.82, 7.08, 18.927], [1.514, 7.082, 13.923], [9.057, 0.777, 10.352], [8.616, 8.603, 14.685], [9.546, 8.655, 16.749], [1.423, 6.171, 15.795], [5.846, 6.973, 16.652], [4.529, 5.338, 16.604], [9.938, 3.562, 14.995]]}, "structure_after_r2SCAN": {"cell_angstrom": [10.5, 10.5, 28.0], "elements": "O O Si O Si O Si O O O O Si O Si O O Si O O O O O O Si O O O O Si O O O Si Si Si O O Si O O Si O Si O O Si Si O O Si O Si Si O Si Si O O O O O O O O O O O Si O O Si Si O O Hf Hf O O O Hf Hf O O O O Hf Hf O Hf O Hf Hf O O O O O O O Hf Hf O O O O O O O O O Hf Hf O O O Hf Hf O O Hf O Hf O O O O Hf O Hf Hf O Hf Hf O O O O O Hf O Hf O O O O Yb O Yb O Zr O O Zr O O", "tags": "00001100111011010101000000110000100001011011001110101111010001100100101011122122111212212221211121221111211112211212122221222111222112221212122111111111111", "positions_angstrom": [[2.664, 7.051, 7.685], [5.564, 3.476, 8.156], [6.219, 0.589, 7.186], [2.446, 10.055, 9.096], [4.042, 4.381, 12.028], [6.452, 0.522, 10.694], [6.163, 3.412, 6.655], [1.375, 8.033, 5.652], [8.285, 10.777, 15.145], [6.747, 6.451, 10.205], [0.162, 0.547, 12.451], [8.824, 4.387, 7.474], [4.781, 5.86, 11.933], [0.85, 10.654, 13.878], [7.292, 1.156, 8.298], [0.832, 5.281, 10.172], [5.41, 6.345, 6.162], [4.177, 7.247, 9.932], [6.736, 7.254, 5.853], [0.031, 9.547, 10.446], [0.376, 8.959, 7.903], [8.032, 5.595, 8.153], [9.531, 3.603, 8.714], [0.558, 3.048, 8.736], [3.46, 4.846, 8.734], [6.916, 9.828, 6.452], [5.793, 10.258, 13.229], [4.458, 3.532, 10.678], [0.179, 8.973, 6.305], [4.008, 6.889, 5.468], [3.392, 2.081, 8.756], [5.607, 4.732, 5.838], [1.009, 4.058, 11.205], [7.649, 8.38, 6.644], [3.836, 6.4, 8.612], [9.908, 4.815, 6.333], [5.872, 1.86, 6.189], [9.607, 10.464, 11.376], [5.21, 6.528, 7.761], [1.472, 7.688, 9.917], [8.412, 3.455, 11.834], [7.77, 8.082, 8.254], [5.418, 6.991, 10.949], [9.335, 6.973, 10.035], [9.162, 8.438, 6.006], [3.307, 0.58, 8.134], [7.972, 6.793, 9.209], [10.036, 3.776, 11.828], [7.788, 4.696, 12.676], [0.934, 4.253, 6.228], [2.36, 4.344, 12.096], [4.21, 3.451, 9.02], [7.522, 1.494, 9.887], [7.564, 3.038, 10.458], [1.121, 9.135, 9.311], [6.549, 9.904, 11.852], [0.987, 2.714, 5.606], [0.386, 6.853, 12.196], [1.383, 4.032, 7.757], [1.86, 5.415, 5.594], [4.829, 0.07, 7.882], [1.217, 2.808, 10.184], [8.252, 9.707, 12.181], [2.594, 0.757, 6.679], [7.766, 3.491, 6.674], [8.283, 2.077, 12.694], [0.278, 0.039, 5.798], [2.464, 6.873, 6.065], [5.931, 8.436, 11.519], [0.528, 1.597, 7.988], [0.337, 6.753, 10.615], [1.073, 1.298, 6.458], [4.487, 3.892, 13.525], [4.171, 7.404, 18.492], [0.056, 7.452, 17.003], [1.615, 9.119, 21.83], [0.145, 9.122, 20.437], [2.474, 10.541, 13.988], [8.116, 9.13, 20.23], [1.617, 2.117, 21.83], [7.858, 9.2, 18.193], [9.334, 10.724, 18.581], [9.14, 5.688, 16.643], [0.47, 0.37, 22.251], [1.635, 7.154, 18.225], [1.616, 5.615, 21.828], [9.533, 3.868, 20.714], [1.099, 9.336, 17.11], [6.87, 5.62, 21.814], [2.914, 7.368, 22.2], [4.279, 7.369, 20.724], [8.166, 5.284, 14.545], [2.913, 0.368, 22.205], [4.121, 2.57, 16.333], [3.907, 8.882, 16.325], [0.202, 9.2, 14.285], [8.116, 2.119, 20.232], [1.168, 1.629, 17.412], [0.148, 5.618, 20.431], [4.277, 0.369, 20.727], [2.96, 5.569, 18.122], [0.223, 1.266, 14.906], [3.634, 0.355, 18.516], [6.81, 7.381, 17.856], [2.862, 9.123, 20.244], [6.817, 0.372, 18.015], [3.486, 7.965, 13.692], [4.049, 3.906, 18.714], [1.795, 4.107, 17.599], [5.392, 9.12, 20.431], [4.28, 3.868, 20.724], [5.124, 3.974, 15.368], [9.031, 2.128, 16.755], [5.394, 2.117, 20.438], [6.96, 3.235, 15.055], [9.535, 7.369, 20.713], [-0.18, 0.386, 16.761], [8.167, 7.372, 22.182], [5.724, 0.367, 22.249], [6.869, 9.12, 21.816], [8.12, 5.621, 20.229], [4.221, 9.534, 14.361], [0.469, 3.869, 22.251], [8.165, 0.372, 22.193], [2.866, 2.116, 20.244], [6.205, 8.534, 15.14], [8.562, 2.139, 14.611], [9.247, 3.918, 18.641], [6.871, 2.118, 21.82], [9.531, 0.372, 20.717], [2.914, 3.865, 22.2], [3.008, 2.283, 17.946], [7.7, 2.176, 18.215], [5.394, 5.62, 20.43], [5.724, 3.873, 22.245], [0.472, 7.366, 22.246], [8.758, 7.115, 14.236], [8.164, 3.871, 22.185], [2.861, 9.016, 18.071], [2.866, 5.615, 20.244], [7.899, 5.544, 18.173], [0.148, 2.12, 20.435], [5.726, 7.371, 22.244], [6.772, 3.902, 17.884], [6.42, 5.725, 15.53], [-0.087, 3.802, 16.774], [9.268, 7.36, 18.664], [1.397, 7.441, 13.838], [8.992, 0.961, 10.291], [8.087, 8.942, 14.477], [9.02, 8.88, 16.542], [1.004, 6.503, 15.608], [5.311, 7.249, 16.486], [4.077, 5.59, 16.402], [9.606, 3.887, 14.773]]}, "run_times": ["melt and quench of 2 cells with the learned potential PET-MAD, 64 runs (155 atoms): 2,494 to 3,785 s each on 4 vCPUs (AMD EPYC, Intel Xeon).", "r²SCAN relaxation in VASP, 128 runs (155 atoms): 905 to 5,719 s each on 16 vCPUs (AMD EPYC, Intel Xeon).", "HSE06 single point in VASP, 4 runs (155 atoms): 1,157 to 1,692 s each on 16 vCPUs (AMD EPYC, Intel Xeon)."]}